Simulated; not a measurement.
{"formula": "TiMnCo2Pt2Al2", "space_group": "P-4m2", "property": "electric field gradients and quadrupole couplings", "method": {"name": "r²SCAN", "program": "dft", "known_error": "These runs use the DFT code's usual PAW data, as the ground state did."}, "notes": ["The gradients are for atoms at rest. Vzz is the tensor's principal value of largest size. A coupling is the size of eQVzz/h, for the isotope's tabulated quadrupole moment Q (Stone, IAEA, INDC(NDS)-0833, 2021). A site's number counts its element's sites in the structure's order.", "Spin–orbit coupling is left out, which can move the gradients at and beside Pt. In our tests it moved some heavy elements' by next to nothing, and Bi's in Bi₂Se₃ by over half.", "We haven't compared a gradient at Pt with measurement, so the known error doesn't cover it.", "The gradients are those of the magnetic state, whose order, uneven filling of the orbitals or slight distortion can give a site a gradient or an asymmetry that the structure's symmetry forbids. Where it makes a site's atoms differ, the largest is given. An NQR line leaves out the hyperfine field of that order, which would split it.", "The remaining notes are on the crystal's structure and ground state.", "r²SCAN can give a metal moments that are too large, or that the real one lacks, and can choose the wrong order."], "caution": "Some of these results are doubtful; see the notes after them.", "structure": {"cell": {"a": 4.274, "c": 5.985}, "sites": [["Ti", "1a", 0, 0, 0], ["Mn", "1c", 0.5, 0.5, 0.5], ["Co", "2g", 0, 0.5, 0.2528], ["Pt", "2g", 0, 0.5, 0.7556], ["Al", "1b", 0.5, 0.5, 0], ["Al", "1d", 0, 0, 0.5]], "relaxed_in": "r²SCAN", "starting_structure": "a calculated one from the Open Quantum Materials Database"}, "values": {"sites": {"Ti": {"Vzz_1e21_V_per_m2": -0.2, "asymmetry": 0.0, "isotope": "49Ti", "quadrupole_coupling_size_MHz": 1.21, "highest_NQR_line_MHz": 0.26}, "Mn": {"Vzz_1e21_V_per_m2": 0.33, "asymmetry": 0.0, "isotope": "55Mn", "quadrupole_coupling_size_MHz": 2.66, "highest_NQR_line_MHz": 0.798}, "Co": {"Vzz_1e21_V_per_m2": 0.9, "asymmetry": 0.07, "isotope": "59Co", "quadrupole_coupling_size_MHz": 9.13, "highest_NQR_line_MHz": 1.96}, "Pt": {"Vzz_1e21_V_per_m2": 5.21, "asymmetry": 0.15, "Vzz_axis": "at right angles to c"}, "Al1": {"Vzz_1e21_V_per_m2": 0.55, "asymmetry": 0.0, "isotope": "27Al", "quadrupole_coupling_size_MHz": 1.97, "highest_NQR_line_MHz": 0.59}, "Al2": {"Vzz_1e21_V_per_m2": -0.78, "asymmetry": 0.0, "isotope": "27Al", "quadrupole_coupling_size_MHz": 2.77, "highest_NQR_line_MHz": 0.83}}}, "ground_state": {"method": "r²SCAN", "program": "dft", "energy_above_hull_meV_per_atom": 0, "magnetic_order": "ferromagnetic"}, "notes_on_the_results": {"notes": ["By Löwdin's projections in the DFT code, Pt's d orbitals hold 8.97 electrons, and dxy + dx²−y² − (dxz + dyz)/2 − dz² is +0.05, with z along the axis of Vzz. These counts move charge from anions to cations, so they compare only between sites with like neighbours, and to about 0.03 electron. A positive imbalance makes Vzz more positive, but uneven p orbitals, which aren't counted, often outweigh it.", "The gradient at Pt is what is left of large parts that cancel.", "At Ti, Mn, Co, Al1 and Al2, a coarser mesh of k-points may change the gradient by up to a quarter, or by 0.04 × 10²¹ V/m² where it is small."]}, "run_times": {"this_property": ["r²SCAN single point with electric field gradients (8 atoms, 3,528 k-points, spin-polarised): 72 s on 16 vCPUs (Intel Xeon).", "r²SCAN single point with electric field gradients on a coarser k-mesh as a check (8 atoms, 1,694 k-points, spin-polarised): 1.9 min on 4 vCPUs (Intel Xeon).", "r²SCAN single point (8 atoms, 768 k-points, spin-polarised): 1.9 min on 4 vCPUs (AMD EPYC).", "Together these used 34 vCPU-minutes."]}}